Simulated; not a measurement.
{"formula": "Ti3Pd2In2", "space_group": "R-3m", "property": "magnetic ground state among collinear orders", "method": {"name": "r²SCAN", "program": "dft", "known_error": "On metals with no moment on V to Ni or in an f shell in our tests, it told rightly whether a magnet has a net moment or is an antiferromagnet in 4 of 7, gave moments to 7 of 18 that have no magnetic order, and made weak magnets' moments several times too large. Its competing phases and elements may have used any of our builds. Put on one zero, their energies agreed within 0.13 meV per atom in nine of ten, but about one magnetic run in fifty ended in another state."}, "notes": ["The moments are spins alone, and a site's is that within a sphere whose radius is about 0.4 of its atom's shortest bond.", "A label such as Ti1 counts that element's sites, in the structure's order.", "The polarisation is averaged over about 0.1 eV.", "r²SCAN can give a metal moments that are too large, or that the real one lacks, and can choose the wrong order."], "caution": "Some of these results are doubtful; see the notes after them.", "structure": {"cell": {"a": 4.61, "c": 19.97}, "sites": [["Ti", "3a", 0, 0, 0], ["Ti", "6c", 0, 0, 0.1447], ["Pd", "6c", 0, 0, 0.277], ["In", "6c", 0, 0, 0.4198]], "relaxed_in": "r²SCAN", "starting_structure": "a calculated one from the Alexandria database"}, "values": {"magnetic_order": "ferromagnetic", "kind_of_order_is_decided_in_this_method": false, "net_moment_μB_per_formula_unit": 4.08, "magnetisation_T": 0.39, "site_moments_μB": {"Ti1": 0.74, "Ti2": 1.19, "Pd": 0.06}, "spin_polarisation_at_fermi_level_percent": 46, "list_of_orders": [{"order": "parallel spins", "energy_meV_per_magnetic_atom": 0}, {"order": "spins opposed in none of the Ti2–Ti2 pairs at 2.80 Å, half of the Ti1–Ti2 pairs at 2.89 Å and all of the Ti2–Ti2 pairs at 5.78 Å", "energy_meV_per_magnetic_atom": 8.4}, {"order": "spins opposed in none of the Ti2–Ti2 pairs at 2.80 Å, all of the Ti1–Ti2 pairs at 2.89 Å and none of the Ti2–Ti2 pairs at 5.78 Å", "energy_meV_per_magnetic_atom": 23}, {"order": "spins opposed in all of the Ti2–Ti2 pairs at 2.80 Å, none of the Ti1–Ti2 pairs at 2.89 Å and none of the Ti2–Ti2 pairs at 5.78 Å (0.6 μB on Ti)", "energy_meV_per_magnetic_atom": 223}]}, "ground_state": {"method": "r²SCAN", "program": "dft", "energy_above_hull_meV_per_atom": 16}, "notes_on_the_results": {"notes": ["By their coarse meshes of k-points, the list's energies can be several meV off.", "The magnetic order is undecided, since the lowest states are too close to rank with confidence. One of them has opposed spins and no net moment, and the values are for another.", "This is the lowest state found from 11 collinear starts. The list's distances and energies, per Ti, are from rougher runs with fewer k-points, on the structure relaxed from parallel spins. With the two compared states relaxed and with the full k-points, the best other state (spins opposed in none of the Ti2–Ti2 pairs at 2.80 Å and all at 5.78 Å) lies 2.5 meV per Ti higher. The list leaves out further states, from +78 up."]}}